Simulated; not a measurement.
{"formula": "Al2SiO5", "space_group": "P-1", "property": "point defect", "of": {"defect": "P on Si's site", "site": ["Si", "2i", 0.2065, 0.7037, 0.065]}, "method": {"name": "HSE06 supercell at one k-point, with the atoms relaxed from where r²SCAN left them after a search in PBEsol, and corrected for its size, with r²SCAN's changes of energy in a larger supercell of 224 atoms", "program": "VASP 6.6.1, with our DFT code for the band gap and the permittivities, and pydefect 0.10.1 for the correction", "known_error": "Twenty donors' levels were 0.13 eV from measured ones on average, but the eight deeper than 0.1 eV were 0.3 off and the worst 1.2; those tests had no larger supercell and no relaxation in the hybrid."}, "notes": ["Only the nearest neighbours are listed, so longer bonds may be left out. An element's sites are numbered in the order in which the structure lists them.", "The remaining notes are on the crystal's structure and ground state.", "The gap in r²SCAN is typically 20 to 30% too narrow, by our tests."], "caution": "Some of these results are doubtful; see the notes after them.", "values": {"host_band_gap_eV": 7.72, "stable_charges": [1, -1, -3], "transition_levels": [{"charges": "+1/-1", "above_valence_band_eV": 6.17, "below_conduction_band_eV": 1.54}, {"charges": "-1/-3", "above_valence_band_eV": 7.18, "below_conduction_band_eV": 0.54}]}, "structure": {"cell": {"a": 5.572, "b": 7.126, "c": 7.851, "alpha": 74, "beta": 89.98, "gamma": 78.88}, "sites": [["Al", "2i", 0.042, 0.3246, 0.296], ["Al", "2i", 0.1405, 0.9004, 0.3864], ["Al", "2i", 0.3357, 0.1115, 0.083], ["Al", "2i", 0.4504, 0.7028, 0.6988], ["Si", "2i", 0.2065, 0.7037, 0.065], ["Si", "2i", 0.3106, 0.2912, 0.6684], ["O", "2i", 0.0344, 0.2911, 0.0533], ["O", "2i", 0.0711, 0.2823, 0.5547], ["O", "2i", 0.1392, 0.8785, 0.6307], ["O", "2i", 0.1669, 0.8914, 0.1524], ["O", "2i", 0.2558, 0.4983, 0.2309], ["O", "2i", 0.2555, 0.501, 0.7249], ["O", "2i", 0.3192, 0.1223, 0.3151], ["O", "2i", 0.3711, 0.1094, 0.8532], ["O", "2i", 0.4352, 0.7167, 0.9354], ["O", "2i", 0.4549, 0.7249, 0.4546]], "relaxed_in": "r²SCAN", "starting_structure": "a measured one from the Crystallography Open Database"}, "ground_state": {"method": "r²SCAN", "program": "our DFT code", "energy_above_hull_meV_per_atom": 0, "magnetic_order": "none"}, "notes_on_the_results": {"notes": ["Charges from +1 to −3 were calculated, in a supercell of 96 atoms whose images lie 9.6 Å apart. There, at one mean-value k-point, away from Γ, VASP relaxed 59 defect structures with PBEsol, and then, with r²SCAN, the best at each charge that the defect held. A relaxation stops, often at its first step in the second functional, once it is predicted to gain under 4 meV more in the first or 8 meV in the second, and that gain is counted. One that runs out of steps may have up to 50 meV left. The size correction (after Kumagai and Oba) uses a static permittivity of 7.7 to 8.3 by axis. Each of two sites of Si had its own search through the charges. The numbers here are for the site Si1, on which the defect costs least in r²SCAN, to within 0.05 eV, at a charge of −1.", "VASP then relaxed the perfect cell and five of the defect's structures in HSE06, on the same lattice. The perfect cell's atoms moved by up to 0.01 Å, which gained 0.01 eV, and the defect's structures were given the same moves beforehand. The valence-band top is the perfect cell's highest level, moved by r²SCAN's step from its k-point to the true top. The gap of 7.72 eV is HSE06's by our DFT code on r²SCAN's structure, plus the 0.02 eV by which relaxing widened it at the cell's k-point.", "With r²SCAN, VASP also relaxed the states that are stable or nearly so in a larger supercell, of 224 atoms whose images lie 13.2 Å apart, and corrected them likewise. That changed their energies by 0.00 eV at +1, −0.02 eV at 0, +0.01 eV at −1, −0.13 eV at −2 and −0.05 eV at −3. HSE06 wasn't run in that cell, and its energies at those charges are given the same changes.", "As the Fermi level rises through the gap, the defect's charge goes from +1 to −1, then −3. (+1/−1) lies 6.17 eV above the valence-band top and 1.54 eV below the conduction-band bottom. It takes more than one electron at once (negative U), and there the charge 0 lies 0.63 eV higher. (−1/−3) lies 7.18 eV above the valence-band top and 0.54 eV below the conduction-band bottom. It takes more than one electron at once (negative U), and there the charge −2 lies 0.32 eV higher.", "Counting from the valence-band top, the study from r²SCAN's energies, in HSE06's gap of 7.70 eV on r²SCAN's structure, has (+1/−1) at 6.21 eV; (−1/−3) at 7.23 eV.", "At a charge of +1, it has 4 O at 1.52 to 1.55 Å, where Si had 4 O at 1.63 Å. At a charge of −1, it has 3 O at 1.60 to 1.68 Å, where Si had 4 O at 1.63 Å (of which 1 O is now 2.66 Å away), and one O atom has moved 1.2 Å away from the defect's site. At a charge of −3, it has 2 O at 1.63 to 1.73 Å, where Si had 4 O at 1.63 Å (of which 2 O are now 2.44 to 2.67 Å away), and lies 0.8 Å off the site, and one O atom has moved 1.2 Å away from the defect's site.", "The defect's own relaxation in HSE06 gained 0.01 eV at +1, 0.01 eV at 0, 0.01 eV at −1, 0.01 eV at −2 and 0.02 eV at −3.", "The following capture's numbers are only for information, and aren't settled, since one of its two states isn't counted as stable. At a charge of −3 the defect can capture a hole from the valence-band top, which frees 6.86 eV. The atoms then move, by 5.3 amu^½ Å in mass-weighted distance, and give 1.83 eV to phonons, so the emission peaks at 5.02 eV. Of that relaxation, 0.33 eV is the correction for the cell's size, mostly for the ions' polarisation beyond it. The motion and its forces are only those within the cell. By the forces that set off that motion, the phonons' mean energy is 70 meV, and so the Huang–Rhys factor is 26. That makes the band 0.84 eV wide at half its height in the cold, and 0.90 eV at 300 K. The two states' parabolas cross 3.4 eV up, which is the classical barrier to capture without light. Any error in HSE06's gap passes into these energies. This capture is at the level (−2/−3), 6.86 eV above the valence-band top and 0.86 eV below the conduction-band bottom. That isn't among the levels above, since the state at a charge of −2 misses being stable by 0.32 eV where it comes nearest. In that state, with one unpaired electron and 48% of the atoms' spin on one P, it has 3 O at 1.69 to 1.78 Å, where Si had 4 O at 1.63 Å (of which 1 O is now 2.63 Å away), and lies 0.8 Å off the site.", "The levels on the other site are only for information, and are from r²SCAN's energies in the first supercell, counted from HSE06's valence-band top. On Si2 it costs as much in mid-gap, and has (+1/−1) at 6.29 eV; (−1/−3) at 7.23 eV.", "HSE06 often makes so wide a gap too narrow, by a few tenths of an eV or, in the widest, by over 2 eV, so levels may lie further from one edge or both than is given, and one just inside the true gap may be missed."]}, "run_times": {"this_property": ["Our DFT code, r²SCAN single point (32 atoms, 36 k-points): 6 s on 16 vCPUs (AMD EPYC).", "Our DFT code, HSE06 single point with band energies (32 atoms, 24 k-points, bands at 5 k-points): 2.2 min on 16 vCPUs (AMD EPYC).", "Our DFT code, r²SCAN single point with band energies (32 atoms, 72 k-points, bands at 4 k-points): 13 s on 16 vCPUs (AMD EPYC).", "Our DFT code, r²SCAN DFPT Γ-point phonons, permittivity and Born charges with their ground state (32 atoms, 36 k-points, further k-points of its own for the field's response): 88 s on 16 vCPUs (AMD EPYC).", "pydefect, finite-size charge corrections, 70 runs: 2 to 4 s each on 4 vCPUs, summing to 2.8 min.", "Its runs, timed or not, include those on the perfect crystal, and the semilocal search for the defect's structures."]}}